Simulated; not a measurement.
{"material": "amorphous SiO₂/largely crystalline HfO₂ with an oxide layer of 75% Pr and 25% Gd", "family": "dipole layers between amorphous silica and largely crystalline hafnia", "design": {"dopant": "Pr", "codopant": "Gd", "share": 25}, "added_cations_1e14_per_cm2": {"Gd": 1.81, "Pr": 5.44}, "method": "Learned potentials made this structure. NEP89 quenched the two films, and PET-MAD relaxed them, and then, with every mass set to 25 u, melted the middle of the stack at 5000 K, held it at 3200 K for 4.5 ps, cooled it to 1400 K in 9 ps and then to 100 K, and relaxed it. r²SCAN in VASP at 420 eV (PAW, Γ point, dipole correction) then relaxed it for up to 12 steps, towards 0.12 eV/Å. Atoms tagged 0 stayed where the potentials put them, and those tagged 2 moved as one body. A threshold shift is the vacuum step of a blank, which is the same stack with a layer of HfO₂, less this stack's. The learned potential is poor for open 4f shells, so it melted Y in place of Gd, and only the DFT relaxation tells the two apart. There Gd is trivalent, with its 4f electrons held in the core, so their levels are left out of the gap. The learned potential is poor for open 4f shells, so it melted La in place of Pr, and only the DFT relaxation tells the two apart. There Pr is trivalent, with its 4f electrons held in the core, so their levels are left out of the gap. Our DFT code has no PAW file of Eu, Gd or Yb with 4f in the core, so VASP calculated these cells. The undoped ones are our DFT code's.", "check_against_measurements": "This method missed its check: for six elements, differences between mean shifts were 0.32 V off, where 0.25 was allowed and predicting no change gives 0.44. That supports a large change's direction, and not its size. The other quantities are unchecked. Measured with Gd alone, in other stacks: about −0.35 V from a cap of unknown dose, though +0.11 V without the gate's silicon overlayer (Caraveo-Frescas et al., Applied Physics Letters, 2012). No measured shift was compared for Pr.", "limits": "There is no silicon channel, gate metal or fixed charge, and the layer was put at the interface by hand. The potentials have no explicit long-range electrostatics. PET-MAD's energies favour large dipoles more than r²SCAN's do, so it probably exaggerates differences between layers. The slab's free faces can set its gap. The melt's height is fixed by an assumed volume for each oxide, which the added thickness mostly repeats.", "note": "This is one small glass. Its step scatters from glass to glass by 0.6 to 1.2 V, depending on the layer, so only the mean of many is a prediction. A state's shares are of its weight inside VASP's PAW spheres, and another division would give other shares.", "caution": "Some of these results are doubtful; see the notes after them.", "zero_of_the_shifts": "The blank only adds HfO₂ to HfO₂, which should shift nothing, yet its vacuum step lies 0.26 ± 0.05 V from that of the stack with no layer, for an unknown cause. So the zero of these shifts is unsure by about that much, and those from the blank were mostly more negative than the measured ones.", "threshold_shift_of_all_cells_V": {"mean": -0.551, "standard_error": 0.065, "cells": 128, "mean_from_the_stack_with_no_layer": -0.287}, "r2SCAN": {"vacuum_step_hafnia_less_silica_eV": 0.019, "slab_gap_eV": 4.042, "highest_filled_state_shares": {"Si": 0.0, "O": 0.92, "Hf": 0.06, "Pr": 0.0, "Gd": 0.03}, "lowest_empty_state_shares": {"Si": 0.2, "O": 0.32, "Hf": 0.02, "Pr": 0.45, "Gd": 0.0}, "threshold_shift_V": -1.803, "largest_force_left_eV_per_angstrom": 0.574, "dopants": {"Gd": {"effective_coordination_number": 6.15, "oxygen_bond_angstrom": 2.284, "share_of_its_oxygens_on_Si": 0.27, "share_of_its_oxygens_on_Hf": 0.73}, "Pr": {"effective_coordination_number": 5.3, "oxygen_bond_angstrom": 2.39, "share_of_its_oxygens_on_Si": 0.58, "share_of_its_oxygens_on_Hf": 0.42}}, "Si_O_Si_bridges": 41, "oxygens_on_one_Si": 14, "O_O_bonds": 0}, "structure_from_the_learned_potentials": {"cell_angstrom": [10.5, 10.5, 29.0], "elements": "Si Si Si O O Si O Si O O O O O Si O Si O Si O O O Si O O Si O O O O O Si Si Si O Si Si O Si O O O O Si O Si O O O O O Si Si O O O Si Si O O O Si O O Si O O O O O O O O O O Hf O Hf Hf Hf O O Hf O O O O O O Hf Hf O Hf Hf O O Hf Hf O O Hf Hf Hf O O O Hf O Hf O Hf Hf O O O O O Hf O O Hf O O O O O O O O O O Hf O O O O O Hf O O Hf O O O Hf Pr O Pr O Pr O O Pr O O O O O O Gd O O Gd Pr Pr", "tags": "01111111100001010101110111110010001100111110011111000000000100001001011121112222112112211221212212122121211122121112112211112121121122212122222111111111111111111111", "positions_angstrom": [[6.223, 4.49, 6.369], [5.3, 4.483, 9.1], [8.974, 2.326, 10.72], [0.794, 2.895, 13.576], [6.394, 6.92, 13.26], [2.552, 5.494, 9.573], [1.171, 4.816, 9.104], [7.94, 9.904, 14.501], [3.072, 5.106, 11.11], [4.187, 0.811, 5.718], [7.568, 8.087, 5.82], [6.368, 3.982, 7.897], [7.666, 4.291, 5.621], [2.832, 0.587, 16.596], [9.73, 7.758, 7.301], [1.119, 2.009, 12.266], [4.166, 2.169, 7.913], [4.897, 9.627, 10.919], [9.373, 4.705, 7.556], [7.91, 2.635, 11.866], [4.344, 3.345, 12.882], [1.881, 9.483, 12.324], [4.89, 8.663, 6.174], [6.807, 0.62, 14.408], [7.769, 7.48, 12.594], [6.057, 5.72, 9.808], [7.573, 7.492, 10.908], [6.593, 10.066, 10.567], [3.679, 10.112, 8.012], [10.27, 10.38, 7.029], [7.405, 0.047, 9.225], [9.988, 9.17, 8.043], [6.169, 7.696, 6.629], [6.127, 0.39, 8.194], [6.375, 7.306, 9.82], [3.658, 3.586, 11.449], [9.416, 6.224, 5.272], [9.2, 7.764, 5.766], [10.338, 1.681, 11.322], [3.82, 5.067, 8.615], [0.733, 8.727, 11.354], [7.962, 9.053, 13.097], [1.684, 8.521, 10.024], [8.571, 9.499, 8.72], [10.389, 3.931, 8.568], [5.028, 8.057, 10.422], [8.244, 1.369, 9.607], [9.507, 3.585, 9.847], [2.288, 7.082, 9.652], [4.897, 9.787, 12.499], [9.216, 4.729, 5.925], [3.746, 9.859, 6.392], [6.428, 7.874, 8.253], [5.076, 3.48, 5.764], [2.205, 9.547, 5.851], [0.645, 10.102, 5.696], [0.906, 2.618, 6.026], [0.977, 9.071, 8.663], [0.717, 1.18, 5.224], [4.882, 3.401, 10.298], [3.995, 2.358, 6.292], [5.842, 6.102, 6.331], [2.51, 2.918, 5.9], [4.596, 0.791, 8.675], [4.44, 0.644, 10.263], [0.59, 2.769, 7.646], [10.373, 3.712, 5.349], [1.66, 0.523, 12.682], [10.183, 8.895, 5.0], [4.387, 0.146, 16.572], [2.918, 9.309, 10.893], [2.33, 2.647, 11.323], [9.759, 4.602, 22.177], [6.039, 6.195, 18.245], [6.201, 7.365, 19.923], [6.409, 3.577, 18.249], [1.01, 0.467, 22.47], [6.258, 8.376, 23.567], [2.754, 3.129, 23.569], [6.258, 9.85, 22.178], [4.519, 0.744, 20.273], [9.725, 2.174, 19.837], [6.258, 1.877, 21.985], [1.004, 0.812, 20.314], [2.996, 8.72, 18.278], [4.506, 1.833, 23.942], [1.008, 1.838, 23.942], [4.582, 8.54, 20.138], [6.316, 2.218, 19.895], [9.758, 3.131, 23.57], [2.76, 9.852, 22.184], [9.787, 7.381, 19.866], [6.255, 3.128, 23.569], [0.927, 3.298, 19.967], [1.008, 7.086, 23.943], [9.761, 8.38, 23.571], [4.594, 10.007, 18.664], [2.759, 1.88, 21.984], [4.535, 3.253, 19.923], [4.508, 0.466, 22.469], [4.506, 5.714, 22.463], [8.046, 9.956, 18.739], [6.261, 7.126, 21.98], [4.452, 5.958, 20.262], [8.004, 1.833, 23.941], [8.074, 4.837, 18.505], [7.948, 5.977, 20.222], [2.683, 2.228, 19.867], [8.009, 7.083, 23.936], [1.008, 5.719, 22.467], [6.536, 7.41, 16.521], [1.004, 4.28, 23.996], [9.599, 0.854, 18.225], [7.81, 5.811, 16.486], [2.691, 3.595, 18.288], [4.507, 4.274, 23.991], [0.935, 4.717, 18.373], [1.11, 5.928, 20.228], [9.764, 1.882, 21.986], [2.759, 8.378, 23.569], [4.647, 3.983, 16.423], [6.312, 8.759, 18.178], [1.045, 8.406, 20.084], [8.03, 0.728, 20.336], [8.007, 4.275, 23.992], [8.028, 3.306, 20.119], [9.761, 9.852, 22.183], [1.718, 9.91, 16.389], [8.295, 3.062, 15.494], [6.257, 4.6, 22.177], [2.786, 7.291, 19.821], [9.64, 3.529, 18.19], [4.51, 7.081, 23.936], [2.757, 7.129, 21.983], [9.769, 7.132, 21.983], [2.313, 1.853, 15.809], [8.007, 5.714, 22.465], [2.773, 0.877, 18.285], [2.755, 4.602, 22.181], [8.008, 0.464, 22.47], [4.51, 9.523, 23.994], [8.007, 9.524, 23.995], [1.01, 9.528, 23.999], [4.473, 4.637, 18.354], [4.219, 7.22, 13.126], [0.728, 4.505, 16.271], [6.262, 2.239, 16.227], [6.389, 0.855, 18.323], [10.266, 1.833, 15.802], [9.604, 8.748, 18.312], [2.403, 8.662, 13.566], [6.071, 1.466, 12.407], [9.344, 0.113, 14.825], [7.58, 8.903, 15.751], [2.735, 6.142, 18.019], [4.797, 7.583, 15.685], [7.942, 8.52, 20.169], [8.959, 6.545, 13.146], [0.944, 9.924, 18.585], [2.739, 6.211, 14.623], [9.805, 6.056, 18.366], [2.726, 7.762, 16.164], [9.27, 5.09, 14.845], [2.736, 4.011, 14.992]]}, "structure_after_r2SCAN": {"cell_angstrom": [10.5, 10.5, 29.0], "elements": "Si Si Si O O Si O Si O O O O O Si O Si O Si O O O Si O O Si O O O O O Si Si Si O Si Si O Si O O O O Si O Si O O O O O Si Si O O O Si Si O O O Si O O Si O O O O O O O O O O Hf O Hf Hf Hf O O Hf O O O O O O Hf Hf O Hf Hf O O Hf Hf O O Hf Hf Hf O O O Hf O Hf O Hf Hf O O O O O Hf O O Hf O O O O O O O O O O Hf O O O O O Hf O O Hf O O O Hf Pr O Pr O Pr O O Pr O O O O O O Gd O O Gd Pr Pr", "tags": "01111111100001010101110111110010001100111110011111000000000100001001011121112222112112211221212212122121211122121112112211112121121122212122222111111111111111111111", "positions_angstrom": [[6.223, 4.49, 6.369], [5.26, 4.431, 9.042], [8.973, 2.327, 10.75], [0.784, 2.855, 13.271], [6.835, 6.892, 13.526], [2.563, 5.432, 9.505], [1.144, 4.829, 9.075], [8.243, 9.815, 14.154], [3.088, 4.931, 10.991], [4.187, 0.811, 5.718], [7.568, 8.087, 5.82], [6.368, 3.982, 7.897], [7.666, 4.291, 5.621], [3.054, 0.319, 15.95], [9.73, 7.758, 7.301], [1.122, 1.857, 12.058], [4.166, 2.169, 7.913], [4.799, 9.554, 10.864], [9.373, 4.705, 7.556], [8.04, 2.812, 11.946], [4.368, 3.026, 12.656], [1.918, 9.356, 12.251], [4.89, 8.663, 6.174], [7.069, 0.462, 13.937], [8.05, 7.322, 12.464], [5.955, 5.674, 9.792], [7.497, 7.335, 10.877], [6.533, 9.893, 10.497], [3.679, 10.112, 8.012], [10.27, 10.38, 7.029], [7.368, -0.011, 9.233], [9.988, 9.17, 8.043], [6.169, 7.696, 6.629], [6.127, 0.39, 8.194], [6.315, 7.248, 9.782], [3.639, 3.389, 11.272], [9.416, 6.224, 5.272], [9.2, 7.764, 5.766], [10.311, 1.517, 11.154], [3.794, 4.988, 8.503], [0.786, 8.587, 11.29], [8.316, 8.891, 12.804], [1.722, 8.442, 9.96], [8.571, 9.499, 8.72], [10.389, 3.931, 8.568], [4.957, 7.974, 10.367], [8.029, 1.357, 9.801], [9.501, 3.534, 9.816], [2.353, 7.029, 9.553], [4.901, 9.702, 12.437], [9.216, 4.729, 5.925], [3.746, 9.859, 6.392], [6.428, 7.874, 8.253], [5.076, 3.48, 5.764], [2.205, 9.547, 5.851], [0.645, 10.102, 5.696], [0.906, 2.618, 6.026], [0.977, 9.071, 8.663], [0.717, 1.18, 5.224], [4.908, 3.283, 10.167], [3.995, 2.358, 6.292], [5.842, 6.102, 6.331], [2.51, 2.918, 5.9], [4.596, 0.791, 8.675], [4.463, 0.634, 10.259], [0.59, 2.769, 7.646], [10.373, 3.712, 5.349], [1.652, 0.397, 12.552], [10.183, 8.895, 5.0], [4.624, -0.06, 15.924], [2.94, 9.291, 10.777], [2.314, 2.467, 11.068], [10.008, 4.243, 21.472], [6.166, 5.964, 17.461], [6.438, 7.032, 19.198], [6.641, 3.338, 17.685], [1.258, 0.108, 21.764], [6.507, 8.017, 22.861], [3.003, 2.77, 22.864], [6.507, 9.49, 21.472], [4.77, 0.392, 19.592], [9.983, 1.822, 19.2], [6.507, 1.518, 21.279], [1.249, 0.485, 19.665], [3.218, 8.439, 17.662], [4.755, 1.473, 23.237], [1.257, 1.478, 23.237], [4.814, 8.192, 19.475], [6.594, 1.891, 19.244], [10.007, 2.772, 22.864], [3.008, 9.493, 21.478], [9.973, 7.072, 19.195], [6.504, 2.769, 22.863], [1.208, 2.95, 19.347], [1.257, 6.726, 23.237], [10.01, 8.021, 22.866], [4.841, 9.67, 17.992], [3.008, 1.52, 21.278], [4.782, 2.906, 19.274], [4.757, 0.106, 21.763], [4.755, 5.355, 21.757], [8.269, 9.599, 17.981], [6.51, 6.767, 21.275], [4.715, 5.612, 19.575], [8.253, 1.474, 23.235], [8.389, 4.491, 17.757], [8.145, 5.626, 19.472], [2.955, 1.913, 19.201], [8.258, 6.724, 23.23], [1.256, 5.36, 21.761], [6.793, 7.161, 15.767], [1.253, 3.92, 23.29], [9.841, 0.534, 17.576], [8.168, 5.621, 15.931], [2.955, 3.312, 17.615], [4.756, 3.915, 23.285], [1.218, 4.428, 17.858], [1.399, 5.568, 19.608], [10.013, 1.523, 21.28], [3.008, 8.019, 22.864], [4.934, 3.772, 15.822], [6.511, 8.461, 17.555], [1.267, 8.026, 19.429], [8.273, 0.363, 19.634], [8.255, 3.916, 23.286], [8.312, 2.945, 19.44], [10.01, 9.493, 21.477], [1.934, 9.648, 15.784], [8.474, 2.853, 15.258], [6.506, 4.24, 21.472], [3.037, 6.996, 19.175], [9.979, 3.186, 17.58], [4.758, 6.722, 23.23], [3.006, 6.77, 21.277], [10.018, 6.772, 21.278], [2.478, 1.584, 15.189], [8.256, 5.355, 21.759], [3.002, 0.606, 17.631], [3.004, 4.243, 21.475], [8.257, 0.105, 21.764], [4.759, 9.163, 23.288], [8.256, 9.165, 23.289], [1.259, 9.169, 23.294], [4.758, 4.36, 17.772], [4.558, 7.2, 12.943], [0.913, 4.356, 15.717], [6.404, 1.965, 15.732], [6.63, 0.573, 17.659], [10.498, 1.689, 15.549], [9.854, 8.399, 17.632], [2.536, 8.467, 13.38], [6.191, 1.412, 12.103], [9.64, 0.034, 14.373], [7.856, 8.893, 15.471], [2.934, 5.841, 17.413], [4.916, 7.498, 15.249], [8.174, 8.179, 19.444], [9.227, 6.301, 12.691], [1.192, 9.601, 17.963], [3.054, 5.939, 13.99], [10.09, 5.711, 17.776], [2.759, 7.44, 15.608], [9.537, 4.661, 14.232], [2.937, 3.809, 14.699]]}, "notes_on_the_results": {"known_limit": "Where our DFT code holds a lanthanide's 4f shell in the core, it uses pslibrary's PAW files with an added f projector. That projector was set by agreement with VASP, so a repeat in VASP isn't wholly independent. "}, "run_times": ["melt and quench of 2 cells with the learned potential PET-MAD, 64 runs (164 atoms): 1,934 to 5,823 s each on 4 vCPUs (AMD EPYC, Intel Xeon).", "r²SCAN relaxation in VASP, 128 runs (164 atoms): 898 to 4,539 s each on 16 vCPUs (AMD EPYC, Intel Xeon).", "HSE06 single point in VASP, 4 runs (164 atoms): 1,324 to 2,390 s each on 16 vCPUs (AMD EPYC, Intel Xeon)."]}